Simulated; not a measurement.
{"formula": "Ba3Fe2GaO9", "space_group": "P-3m1", "property": "magnetic moments under pressure", "method": {"name": "r²SCAN+U (U = 2.5 eV on Fe), from cells of slightly less and more volume with the shape and atoms relaxed, at 0 K", "program": "dft", "known_error": "In our tests of r²SCAN on three strongly magnetic metals, the net moment's fall with pressure was within 12% of the measured one in two of them, but three times too small in YFe₂, and in 29 crystals whose d ln m/d ln V was 1 or more, another meta-GGA found no magnetic order in half, and typically differed by a factor of two in the rest."}, "notes": ["The remaining notes are on the crystal's structure and ground state.", "r²SCAN+U can choose the wrong magnetic order, or give one to a crystal that really has none."], "caution": "The crystal's structure or ground state is in some doubt; see the notes after the results.", "structure": {"cell": {"a": 5.601, "c": 6.865}, "sites": [["Ba", "1a", 0, 0, 0], ["Ba", "2d", "1/3", "2/3", 0.3324], ["Fe", "2d", "1/3", "2/3", 0.83], ["Ga", "1b", 0, 0, 0.5], ["O", "3e", 0.5, 0, 0], ["O", "6i", 0.1691, 0.8309, 0.6706]], "relaxed_in": "r²SCAN+U (U = 2.5 eV on Fe)", "starting_structure": "a calculated one from the Alexandria database"}, "values": {"log_moment_slope_with_log_volume": 0.55, "hydrostatic_bulk_modulus_GPa": 141}, "ground_state": {"method": "r²SCAN+U", "program": "dft", "energy_above_hull_meV_per_atom": 94, "magnetic_order": "ferromagnetic"}, "notes_on_the_results": {"notes": ["With 2% less and more volume (steps of 0.02 in ln V), and the shape and atoms relaxed, in the same magnetic order, the pressure changes by +2.97 and −2.68 GPa, which is a bulk modulus of 141 GPa. Each 1% of volume changes a by 0.34% and c by 0.33%.", "The integral of the spin density's size, which is 0.58 μB per atom, changes by −1.12% when squeezed and by +1.06% when stretched, so d ln m/d ln V is 0.55. The net moment changes by −0.062 and +0.138 μB per formula unit.", "The remaining notes are on the crystal's structure and ground state.", "The crystal comes out as a metal with its U, which suits insulators: a U favours moments, and an order of charges or orbitals that would open a gap can be missed."]}, "run_times": {"this_property": ["r²SCAN+U relaxation in a fixed cell, 5 runs (15 atoms, 525 k-points, spin-polarised): from 28 s (1 step) to 74 s (4 steps) on 16 vCPUs (Intel Xeon), summing to 3.8 min."]}}